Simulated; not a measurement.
{"formula": "Na2Ta4O11", "space_group": "R-3c", "property": "the gap and the moments in a hybrid functional", "method": {"name": "a hybrid functional, starting from the crystal as relaxed in r²SCAN", "program": "dft", "settings": {"hybrid": "B3LYP"}, "run_in": "B3LYP", "as_run": ["The DFT code calculated the crystal as relaxed in r²SCAN, with no atom moved, in B3LYP, which has 20% exact exchange at every range, with parameters fitted to molecules."], "in_general": "Bands and any moments are made self-consistent in the hybrid from the ground state's magnetic order, with atoms held and without spin–orbit coupling. The less a crystal screens, the more exact exchange it needs. In our tests against 125 nonmagnetic solids' measured gaps, HSE06 was mostly nearer where PBE0 gave under 5 eV, which averaged 0.5 too wide. PBE0 was nearer above. Beyond 6.5 eV both fell short. The DFT code gives the levels and the moments, and our own scripts find the band edges among them."}, "notes": ["The DFT code calculated the crystal as relaxed in r²SCAN, with no atom moved, in B3LYP, which has 20% exact exchange at every range, with parameters fitted to molecules."], "structure": {"cell": {"a": 6.212, "c": 36.685}, "sites": [["Na", "12c", 0, 0, 0.1655], ["Ta", "6b", 0, 0, 0], ["Ta", "18e", 0.3633, 0, 0.25], ["O", "12c", 0, 0, 0.0939], ["O", "18e", 0.752, 0, 0.25], ["O", "36f", 0.0319, 0.2775, 0.5307]], "relaxed_in": "r²SCAN", "starting_structure": "a measured one from the Crystallography Open Database"}, "values": {"band_gap_by_B3LYP_in_eV": 5.36}, "notes_on_the_results": {"notes": ["Band gap (B3LYP): 5.36 eV, indirect, from Γ to the zone-boundary point k = (0, 0.5, 1). The least direct gap is 5.48 eV, at the zone-boundary point k = (0, 0.5, 1). r²SCAN's own gap is 4.01 eV, and its least direct gap is 4.12 eV. Here k is in the reciprocal axes of the conventional cell."]}, "run_times": {"this_calculation": ["B3LYP single point with band energies (34 atoms, 16 k-points, bands at 2 k-points): 36 s on 16 vCPUs (AMD EPYC)."]}}